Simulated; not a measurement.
{"formula": "MnPuO4(OH)2", "space_group": "Cm", "property": "relaxed structure and formation energy", "method": {"name": "r²SCAN", "program": "dft", "known_error": "On compounds of Pa to Cm in our tests, with or without rVV10, it missed over 50 measured formation enthalpies by 0.07 to 0.08 eV per atom and 147 volumes by 2.2% on average."}, "notes": ["A learned potential took the relaxation's first steps, and DFT finished it. No distortion of lower symmetry was looked for, except any that an order of spins or orbitals brings, so the crystal may be unstable against one.", "The values with spin–orbit coupling rest on a further run, with no atom moved and the spins started along c. All the others leave it out. With Pa to Cm we haven't tested the coupling's effect on the formation energy against measurement, and it can differ much between functionals and between programs.", "The hull is built from a list of measured and predicted phases of these elements, in the same method. Most of those were relaxed by a learned potential and then loosely by DFT, which in a few left the potential's cell as it was.", "In our tests the cohesive energies of 22 transition metals missed by 0.4 eV per atom on average, and a compound carries its elements' errors in proportion.", "In our tests the cohesive energies of Th to Cm missed by up to 1 eV per atom.", "The density takes Pu's mass number as 244.", "The formation energy leaves out zero-point energy, which matters with so much hydrogen.", "A label such as O1 counts that element's sites, in the structure's order.", "Our list of phases has no other structure of this formula, so none was compared.", "A partly filled 5f shell has several states in r²SCAN, and a calculation can end in one that is up to 0.1 eV per atom above the lowest, with another gap and another ranking of the magnetic orders.", "The moments on plutonium are the spins alone, without the orbital moment, which opposes the spin and is usually as large or larger. The real moments on plutonium, and their order, may be quite different, or they may vanish.", "Plutonium has no stable isotope, so this crystal is radioactive.", "r²SCAN can choose the wrong magnetic order, or give one to a crystal that really has none."], "caution": "Some of these results are doubtful; see the notes after them.", "values": {"formation_energy_eV_per_atom": -1.874, "energy_above_hull_meV_per_atom": 119, "cohesive_energy_eV_per_atom": 4.69, "band_gap_eV": 0.59, "gap_is_direct": false, "least_direct_gap_eV": 0.61, "density_g_per_cm3": 6.08, "volume_Å3_per_atom": 10.84, "magnetic_order": "ferromagnetic", "kind_of_order_is_decided_in_this_method": false, "net_moment_μB_per_formula_unit": 5.0, "formation_energy_with_spin_orbit_eV_per_atom": -1.919, "band_gap_with_spin_orbit_eV": 0.5, "dimensions_of_bonding": 3, "is_polar": true, "nearest_neighbours_Å": {"O–H": 1.01, "Mn–O": 1.82, "Pu–O": 1.9}, "neighbours": {"Mn": "6 O at 1.82 to 1.94 Å [MnO₆ octahedron]", "Pu": "6 O at 1.90 to 2.20 Å [PuO₆ octahedron, uneven bonds, angles 86 to 95°]", "O1 and O2": "1 Mn at 1.90 to 1.94 Å and 1 Pu at 1.90 to 1.91 Å", "O3": "1 H at 1.01 Å, 1 Mn at 1.93 Å and 1 Pu at 2.20 Å", "O4": "1 H at 1.53 Å (bonded to another atom), 1 Mn at 1.82 Å and 1 Pu at 2.11 Å", "H": "1 O at 1.01 Å, facing 1 O at 1.53 Å (O–H···O 178°)"}, "shortest_distances_of_other_pairs_Å": {"Mn–Pu": 3.61}, "lowest_mixture_of_other_formulas": [{"formula": "H2O", "space_group": "Cmc2_1", "share_of_atoms": 0.3, "formation_energy_eV_per_atom": -1.045, "structure_is_from": "the Materials Project"}, {"formula": "MnO2", "space_group": "P4_2/mnm", "share_of_atoms": 0.3, "formation_energy_eV_per_atom": -2.008, "structure_is_from": "the Materials Project"}, {"formula": "PuO2", "space_group": "Fm-3m", "share_of_atoms": 0.3, "formation_energy_eV_per_atom": -3.581, "structure_is_from": "the Materials Project"}, {"formula": "O2", "space_group": "C2/m", "share_of_atoms": 0.1, "formation_energy_eV_per_atom": -0.028, "structure_is_from": "the Materials Project"}], "energy_above_that_mixture_meV_per_atom": 119}, "structure": {"cell": {"a": 8.675, "b": 5.652, "c": 5.324, "beta": 123.8}, "sites": [["Mn", "2a", 0, 0, 0], ["Pu", "2a", 0.5012, 0, 0.4742], ["O", "2a", 0.2471, 0, 0.3485], ["O", "2a", 0.757, 0, 0.6222], ["O", "4b", 0.0755, 0.235, 0.8264], ["O", "4b", 0.4279, 0.2665, 0.1495], ["H", "4b", 0.2161, 0.2451, 0.9574]], "relaxed_in": "r²SCAN", "before_relaxation": {"source": "a calculated one from the Alexandria database", "space_group": "Cm", "cell": {"a": 9.079, "b": 5.739, "c": 5.291, "beta": 121.65}, "sites": [["Mn", "2a", 0, 0, 0], ["Pu", "2a", 0.4986, 0, 0.4743], ["O", "2a", 0.2767, 0, 0.3994], ["O", "2a", 0.7256, 0, 0.5778], ["O", "4b", 0.0833, 0.2379, 0.836], ["O", "4b", 0.4241, 0.2597, 0.1583], ["H", "4b", 0.2148, 0.2413, 0.9577]]}}, "notes_on_the_results": {"notes": ["Through its 6 O, Mn shares corners with 6 Pu. Through its 6 O, Pu shares corners with 6 Mn.", "The formation energy is relative to antiferromagnetic δ-Mn (lower in r²SCAN than its usual form), distorted δ-Pu (not its usual form, antiferromagnetic in r²SCAN, unlike the real metal), O₂ molecules and H₂ molecules.", "The magnetic order is undecided, since the lowest states are too close to rank with confidence.", "The gap depends on the order: in r²SCAN and on the same k-points, another state, with opposed spins and no net moment, has a gap that is 0.38 eV wider.", "The band gap is indirect, from a point near k = (0, 0.49, 0.5) to a point near k = (0.47, 0, 0.01). Both edges of the gap belong to the majority spin. The least direct gap within one spin lies at a point near k = (0, 0.49, 0.5). r²SCAN puts the filled 5f levels of plutonium too high and the empty ones too low, so the real gap may be much wider than r²SCAN's, as it was by 1.5 to 2 eV in our tests of three dioxides. Here k is in the reciprocal axes of the conventional cell.", "Spin–orbit coupling changes the gap by at most a third, and on average narrows the direct gaps by under a third of the least one, so the bands are taken not to be inverted by it."]}, "run_times": {"relaxation_and_ground_state": ["The learned potential PET-OMat, first guess at the structure, which DFT may not use (10 atoms): 9 s on 4 vCPUs (AMD EPYC).", "r²SCAN single point, 12 runs: from 13 s (10 atoms, 5×5×5 k-mesh, light settings) to 60 s (20 atoms, 60 k-points, spin-polarised, light settings) on 4 vCPUs (Intel Xeon), summing to 8.9 min.", "r²SCAN single point, 21 runs (spin-polarised): from 12 s (20 atoms, 63 k-points, light settings) to 79 s (20 atoms, 192 k-points) on 16 vCPUs (Intel Xeon), summing to 12 min.", "r²SCAN relaxation, 3 runs (spin-polarised): from 34 s (10 atoms, 192 k-points, 2 steps) to 3.4 min (10 atoms, 180 k-points, 16 steps) on 16 vCPUs (Intel Xeon), summing to 5.5 min.", "r²SCAN single point with band energies, 3 runs (10 atoms, 384 k-points, spin-polarised): from 46 s (bands at 68 k-points) to 98 s (bands at 318 k-points) on 16 vCPUs (Intel Xeon), summing to 3.2 min.", "r²SCAN single point with band energies (10 atoms, 5×5×5 k-mesh, bands at 17 k-points, spin-polarised): 67 s on 4 vCPUs (Intel Xeon).", "r²SCAN+SOC single point with band energies, 2 runs (10 atoms, 5×5×5 k-mesh): 54 s (bands at 17 k-points) and 3.7 min (with a search for the band edges over many further k-points) on 16 vCPUs (Intel Xeon).", "Together these used 7.4 vCPU-hours."]}}